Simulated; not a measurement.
{"material": "BeCu on AlN(0001)", "family": "contacts to nitride semiconductors", "design": {"semiconductor": "AlN", "face": "(0001)", "contact": "BeCu"}, "name": "BeCu on AlN(0001)", "semiconductor": "AlN", "semiconductor_face": "(0001)", "contact": "BeCu", "contact_structure": "relaxed from COD 9008807", "contact_space_group": "Pm-3m", "spin": "none, so any magnetic order is left out", "terminating_element": null, "segregated_element": null, "method": "Periodic cells of alternating semiconductor and contact, each with two interfaces and its own orientation of the contact, which takes the strain. The learned potential PET-MAD chose each cell's endings and arrangement. Our DFT code then relaxed all but the semiconductor's middle in r²SCAN (PAW, 480 eV). A barrier joins r²SCAN's Fermi level to the bulk's HSE06 band edges through the electrostatic potential in that middle, with spin–orbit coupling in the valence edge. It is the named face's, and the interface energy is the mean of that face's and the opposite one's. The interface energy is against the bulk semiconductor and the strained contact, whose strain energy is the learned potential's, at the chemical potentials given, which are in the middle of any range that is left free, and against the pure element for any added atoms. That with no reservoir has each cell at the potentials that favour it least, of those that the two crystals allow. A relaxation has settled once its forces are under 0.12 eV/Å and the next step promises under 0.03 eV, or once they are under 0.35 eV/Å and two steps have gained under 0.03 eV.", "check_against_measurements": {"summary": "This method failed its comparison with measurements on such contacts. Against published electron barriers of 13 contacts on GaN and AlN, it was 1.16 eV off (root mean square), though studies of n-type and p-type layers differ by more than that among themselves. Within one study, the difference between two contacts was 1.00 eV off, which is worse than the 0.42 eV of predicting none. AlGaN₂, BN, most compounds and interface energies are unchecked. That comparison came before the search was made to favour stoichiometric faces, and a rerun of most of its cases was still worse than predicting none. The calculated gaps of GaN and AlN are 3.15 and 5.61 eV, against a measured 3.43 (Liu et al., MRS Proceedings) and 6.02 (Physical Review B 82, 075208, 2010). So these values are this method's, and aren't known to be a real contact's.", "properties": {}}, "notes": ["on this polar face the barrier is rough, as the potential's slope in the semiconductor's middle is followed in a straight line to the face", "every interface is clean and at 0 K; the search lets the outer 3 to 4 Å of each crystal mix, which for a reactive metal can take up most or all of the contact, as that may be only 11 Å thick", "the search is short and can miss the lowest arrangement, and the barriers have no image lowering or band bending", "the k-mesh is shifted to leave out the zone's centre, so states at a band's very edge aren't sampled; a negative barrier means that the Fermi level lies in the band, and its size is rough", "VASP supplied the band edges' small steps from the k-mesh to the true extrema, and the spin–orbit shift", "in choosing the cells, any more or less N than a stoichiometric face has was priced at whichever end of the semiconductor's range of chemical potentials favours it least", "the search could add or remove outer atoms, so the element that meets the contact needn't be the one that usually ends this face"], "electron_barrier_eV": 2.73, "hole_barrier_eV": 2.88, "hse06_band_gap_eV": 5.61, "interface_energy_J_per_m2": 1.77, "interface_energy_with_no_reservoir_J_per_m2": 1.81, "values_are": "means over the cells", "cells_without_a_result": 0, "barrier_standard_error_eV": 0.14, "barrier_standard_error_is": "from the 0.27 eV by which such a contact's cells usually scatter", "chemical_potentials_against_the_elements_eV": {"Al": -1.63, "N": -1.63, "Be": -0.11, "Cu": -0.11}, "cells": [{"contact_face": "(100)", "contact_strains_percent": [0.6, -3.2], "area_angstrom2": 41.8, "formula": "Al45Be29Cu30N45", "electron_barrier_eV": 2.5, "hole_barrier_eV": 3.11, "interface_energy_J_per_m2": 1.7, "rough_electron_barrier_at_the_opposite_face_eV": 2.72, "k_mesh": [6, 4, 1], "largest_force_eV_per_angstrom": 0.016, "relaxation_settled": true, "thickest_mixed_layer_angstrom": 0.0, "contact_atoms": 59, "contact_atoms_over_3.6_angstrom_from_the_semiconductors": 39, "structure_from_the_learned_potential": {"lattice_angstrom": [[0.0, 5.38, 0.0], [-7.765, -2.69, 0.0], [3.444, 1.696, 36.725]], "species": ["Be", "Be", "Be", "Be", "Be", "Be", "Cu", "Cu", "Cu", "Cu", "Cu", "Cu", "Be", "Be", "Be", "Be", "Be", "N", "N", "N", "N", "N", "Al", "Al", "Al", "Al", "Al", "N", "N", "N", "N", "N", "Al", "Al", "Al", "Al", "Al", "N", "N", "N", "N", "N", "Al", "Al", "Al", "Al", "Al", "N", "N", "N", "N", "N", "Al", "Al", "Al", "Al", "Al", "N", "N", "N", "N", "N", "Al", "Al", "Al", "Al", "Al", "N", "N", "N", "N", "N", "Al", "Al", "Al", "Al", "Al", "N", "N", "N", "N", "N", "Al", "Al", "Al", "Al", "Al", "N", "N", "N", "N", "N", "Al", "Al", "Al", "Al", "Al", "N", "N", "N", "N", "N", "Al", "Al", "Al", "Al", "Al", "Cu", "Cu", "Cu", "Cu", "Cu", "Cu", "Be", "Be", "Be", "Be", "Be", "Be", "Cu", "Cu", "Cu", "Cu", "Cu", "Cu", "Be", "Be", "Be", "Be", "Be", "Be", "Cu", "Cu", "Cu", "Cu", "Cu", "Cu", "Be", "Be", "Be", "Be", "Be", "Be", "Cu", "Cu", "Cu", "Cu", "Cu", "Cu"], "cartesian_positions_angstrom": [[-2.865, 0.025, -14.81], [-0.248, 0.026, -14.805], [-5.463, 0.028, -14.756], [-5.421, 2.72, -14.754], [-2.869, 2.72, -14.717], [-0.247, 2.719, -14.716], [-1.561, 1.305, -13.412], [-1.558, 4.124, -13.407], [-4.165, -1.266, -13.379], [-4.154, 1.324, -13.38], [-6.717, 1.422, -13.377], [-6.731, -1.362, -13.377], [-0.223, 0.005, -11.885], [-2.907, 0.005, -11.884], [-5.779, 0.032, -11.862], [-5.06, 2.72, -11.856], [-1.554, 2.708, -11.768], [-6.169, -0.002, -10.279], [-0.016, -0.002, -10.269], [-4.7, 2.688, -10.273], [-3.092, -0.002, -10.264], [-1.553, 2.691, -10.199], [-7.736, -0.899, -9.682], [-3.133, 1.79, -9.678], [-6.235, 1.782, -9.661], [-4.637, -0.908, -9.657], [-1.554, 4.489, -9.636], [-7.754, -0.897, -7.79], [-3.115, 1.792, -7.788], [-6.218, 1.788, -7.778], [-4.652, -0.901, -7.776], [-1.552, 4.487, -7.761], [-1.552, 2.685, -7.178], [-6.208, -0.003, -7.166], [-4.663, 2.686, -7.166], [0.001, 0.004, -7.162], [-3.107, 0.003, -7.161], [-6.211, -0.001, -5.278], [-3.107, 0.001, -5.275], [-4.66, 2.688, -5.278], [0.001, 0.001, -5.276], [-1.553, 2.686, -5.285], [-0.0, 1.793, -4.674], [-4.659, -0.898, -4.674], [-6.212, 1.792, -4.673], [-1.553, 4.48, -4.677], [-3.106, 1.794, -4.674], [0.0, 1.793, -2.781], [-4.659, -0.897, -2.781], [-6.212, 1.793, -2.781], [-1.553, 4.483, -2.781], [-3.106, 1.793, -2.781], [-6.212, 0.0, -2.193], [-3.106, 0.0, -2.193], [-4.659, 2.69, -2.193], [0.0, 0.0, -2.193], [-1.553, 2.69, -2.193], [-6.212, 0.0, -0.294], [-3.106, 0.0, -0.294], [-4.659, 2.69, -0.294], [0.0, 0.0, -0.294], [-1.553, 2.69, -0.294], [0.0, 1.793, 0.294], [-4.659, -0.897, 0.294], [-6.212, 1.793, 0.294], [-1.553, 4.483, 0.294], [-3.106, 1.793, 0.294], [0.0, 1.793, 2.193], [-4.659, -0.897, 2.193], [-6.212, 1.793, 2.193], [-1.553, 4.483, 2.193], [-3.106, 1.793, 2.193], [-6.212, 0.0, 2.781], [-3.106, 0.0, 2.781], [-4.659, 2.69, 2.781], [0.0, 0.0, 2.781], [-1.553, 2.69, 2.781], [-6.212, 0.001, 4.689], [-3.106, 0.001, 4.688], [-4.659, 2.69, 4.693], [-0.0, 0.0, 4.691], [-1.553, 2.69, 4.692], [0.002, 1.794, 5.261], [-4.659, -0.894, 5.259], [-6.213, 1.793, 5.263], [-1.555, 4.485, 5.26], [-3.106, 1.792, 5.264], [-4.658, -0.892, 7.174], [-1.558, 4.487, 7.176], [-7.759, -0.894, 7.178], [-6.215, 1.793, 7.184], [-3.104, 1.792, 7.185], [-4.66, 2.698, 7.729], [-1.546, 2.695, 7.731], [-0.007, 0.003, 7.734], [-6.206, -0.001, 7.743], [-3.109, -0.002, 7.744], [-4.663, 2.694, 9.652], [-1.543, 2.691, 9.659], [-0.015, -0.001, 9.665], [-6.203, -0.006, 9.689], [-3.114, -0.007, 9.693], [-3.102, 1.809, 10.228], [-6.224, 1.804, 10.241], [-7.757, -0.9, 10.284], [-1.564, 4.474, 10.302], [-4.659, -0.916, 10.333], [-3.284, 0.391, 12.422], [-5.886, 0.396, 12.438], [-0.691, 0.394, 12.494], [-0.712, 3.08, 12.508], [-5.869, 3.069, 12.541], [-3.296, 3.066, 12.544], [-4.584, -0.922, 13.814], [-4.58, 1.682, 13.818], [-1.993, 4.441, 13.822], [-7.176, -0.946, 13.824], [-2.007, 1.703, 13.825], [-7.16, 1.712, 13.829], [-3.295, 3.074, 15.187], [-5.869, 3.073, 15.188], [-0.71, 3.071, 15.197], [-0.693, 0.381, 15.2], [-5.879, 0.378, 15.209], [-3.288, 0.377, 15.212], [-4.584, 1.725, 16.558], [-7.168, 1.725, 16.556], [-1.993, 4.414, 16.559], [-4.585, -0.966, 16.562], [-7.171, -0.965, 16.557], [-1.998, 1.725, 16.556], [-5.878, 3.07, 17.911], [-0.698, 0.381, 17.909], [-3.29, 0.38, 17.912], [-5.878, 0.38, 17.918], [-0.699, 3.069, 17.908], [-3.29, 3.07, 17.906], [-4.581, 1.726, 19.259], [-7.175, 1.725, 19.26], [-1.996, 4.413, 19.254], [-4.588, -0.968, 19.268], [-7.168, -0.967, 19.269], [-1.993, 1.725, 19.254], [-5.877, 3.053, 20.636], [-0.709, 0.377, 20.624], [-3.285, 0.383, 20.62], [-5.877, 0.396, 20.635], [-0.707, 3.073, 20.623], [-3.284, 3.066, 20.622]]}, "structure_relaxed_in_r2scan": {"lattice_angstrom": [[0.0, 5.38, 0.0], [-7.765, -2.69, 0.0], [3.432, 1.675, 36.703]], "species": ["Be", "Be", "Be", "Be", "Be", "Be", "Cu", "Cu", "Cu", "Cu", "Cu", "Cu", "Be", "Be", "Be", "Be", "Be", "N", "N", "N", "N", "N", "Al", "Al", "Al", "Al", "Al", "N", "N", "N", "N", "N", "Al", "Al", "Al", "Al", "Al", "N", "N", "N", "N", "N", "Al", "Al", "Al", "Al", "Al", "N", "N", "N", "N", "N", "Al", "Al", "Al", "Al", "Al", "N", "N", "N", "N", "N", "Al", "Al", "Al", "Al", "Al", "N", "N", "N", "N", "N", "Al", "Al", "Al", "Al", "Al", "N", "N", "N", "N", "N", "Al", "Al", "Al", "Al", "Al", "N", "N", "N", "N", "N", "Al", "Al", "Al", "Al", "Al", "N", "N", "N", "N", "N", "Al", "Al", "Al", "Al", "Al", "Cu", "Cu", "Cu", "Cu", "Cu", "Cu", "Be", "Be", "Be", "Be", "Be", "Be", "Cu", "Cu", "Cu", "Cu", "Cu", "Cu", "Be", "Be", "Be", "Be", "Be", "Be", "Cu", "Cu", "Cu", "Cu", "Cu", "Cu", "Be", "Be", "Be", "Be", "Be", "Be", "Cu", "Cu", "Cu", "Cu", "Cu", "Cu"], "cartesian_positions_angstrom": [[-2.864, 0.031, -14.754], [-0.24, 0.036, -14.754], [-5.477, 0.029, -14.703], [-5.393, 2.736, -14.705], [-2.861, 2.73, -14.646], [-0.242, 2.73, -14.646], [-1.557, 1.305, -13.372], [-1.547, 4.147, -13.375], [-4.159, -1.249, -13.35], [-4.145, 1.322, -13.347], [-6.7, 1.445, -13.351], [-6.73, -1.369, -13.349], [-0.219, -0.008, -11.854], [-2.886, -0.005, -11.854], [-5.77, 0.046, -11.852], [-5.094, 2.733, -11.848], [-1.56, 2.74, -11.76], [-6.167, -0.004, -10.265], [-0.017, -0.006, -10.235], [-4.703, 2.685, -10.261], [-3.088, -0.006, -10.235], [-1.553, 2.69, -10.185], [-7.735, -0.901, -9.682], [-3.135, 1.788, -9.68], [-6.234, 1.779, -9.658], [-4.636, -0.911, -9.658], [-1.553, 4.489, -9.629], [-7.755, -0.896, -7.771], [-3.117, 1.794, -7.769], [-6.218, 1.788, -7.757], [-4.654, -0.901, -7.757], [-1.554, 4.486, -7.738], [-1.553, 2.684, -7.182], [-6.209, -0.003, -7.17], [-4.663, 2.687, -7.17], [0.002, 0.004, -7.167], [-3.108, 0.004, -7.167], [-6.211, -0.001, -5.269], [-3.107, 0.001, -5.267], [-4.66, 2.689, -5.269], [0.001, 0.002, -5.267], [-1.553, 2.686, -5.275], [-0.001, 1.794, -4.682], [-4.659, -0.897, -4.681], [-6.212, 1.793, -4.681], [-1.553, 4.481, -4.685], [-3.106, 1.794, -4.682], [0.0, 1.793, -2.781], [-4.659, -0.897, -2.781], [-6.212, 1.793, -2.781], [-1.553, 4.483, -2.781], [-3.106, 1.793, -2.781], [-6.212, 0.0, -2.193], [-3.106, 0.0, -2.193], [-4.659, 2.69, -2.193], [0.0, 0.0, -2.193], [-1.553, 2.69, -2.193], [-6.212, 0.0, -0.294], [-3.106, 0.0, -0.294], [-4.659, 2.69, -0.294], [0.0, 0.0, -0.294], [-1.553, 2.69, -0.294], [0.0, 1.793, 0.294], [-4.659, -0.897, 0.294], [-6.212, 1.793, 0.294], [-1.553, 4.483, 0.294], [-3.106, 1.793, 0.294], [0.0, 1.793, 2.193], [-4.659, -0.897, 2.193], [-6.212, 1.793, 2.193], [-1.553, 4.483, 2.193], [-3.106, 1.793, 2.193], [-6.212, 0.0, 2.781], [-3.106, 0.0, 2.781], [-4.659, 2.69, 2.781], [0.0, 0.0, 2.781], [-1.553, 2.69, 2.781], [-6.21, 0.004, 4.681], [-3.105, 0.004, 4.681], [-4.658, 2.692, 4.684], [0.0, 0.003, 4.683], [-1.551, 2.692, 4.683], [0.003, 1.797, 5.269], [-4.657, -0.893, 5.267], [-6.212, 1.796, 5.271], [-1.554, 4.486, 5.268], [-3.104, 1.796, 5.272], [-4.656, -0.89, 7.166], [-1.555, 4.488, 7.169], [-7.758, -0.891, 7.17], [-6.213, 1.797, 7.175], [-3.101, 1.797, 7.177], [-4.658, 2.699, 7.752], [-1.544, 2.697, 7.758], [-0.005, 0.006, 7.757], [-6.205, 0.003, 7.763], [-3.107, 0.001, 7.763], [-4.657, 2.695, 9.65], [-1.539, 2.691, 9.66], [-0.008, 0.0, 9.659], [-6.201, -0.004, 9.674], [-3.108, -0.008, 9.674], [-3.098, 1.802, 10.266], [-6.216, 1.804, 10.27], [-7.749, -0.9, 10.305], [-1.558, 4.478, 10.316], [-4.654, -0.91, 10.333], [-3.287, 0.387, 12.456], [-5.899, 0.38, 12.46], [-0.696, 0.366, 12.502], [-0.725, 3.06, 12.514], [-5.88, 3.046, 12.531], [-3.3, 3.039, 12.538], [-4.59, -0.946, 13.794], [-4.596, 1.673, 13.836], [-2.002, 4.422, 13.817], [-7.188, -0.969, 13.814], [-2.011, 1.685, 13.837], [-7.163, 1.696, 13.835], [-3.302, 3.06, 15.176], [-5.874, 3.063, 15.172], [-0.72, 3.054, 15.179], [-0.698, 0.362, 15.175], [-5.892, 0.353, 15.181], [-3.297, 0.356, 15.181], [-4.597, 1.702, 16.564], [-7.169, 1.711, 16.563], [-2.0, 4.407, 16.565], [-4.594, -0.974, 16.568], [-7.18, -0.982, 16.563], [-2.005, 1.702, 16.56], [-5.881, 3.058, 17.912], [-0.702, 0.366, 17.906], [-3.299, 0.364, 17.909], [-5.889, 0.362, 17.917], [-0.711, 3.053, 17.91], [-3.296, 3.058, 17.91], [-4.592, 1.707, 19.272], [-7.177, 1.716, 19.27], [-1.997, 4.41, 19.263], [-4.599, -0.977, 19.279], [-7.173, -0.982, 19.279], [-2.005, 1.702, 19.264], [-5.881, 3.037, 20.685], [-0.71, 0.365, 20.663], [-3.295, 0.367, 20.661], [-5.888, 0.385, 20.685], [-0.716, 3.056, 20.664], [-3.287, 3.058, 20.662]]}}, {"contact_face": "(100)", "contact_strains_percent": [1.7, 0.6], "area_angstrom2": 58.5, "formula": "Al63Be39Cu41N63", "electron_barrier_eV": 2.58, "hole_barrier_eV": 3.03, "interface_energy_J_per_m2": 1.81, "rough_electron_barrier_at_the_opposite_face_eV": 2.54, "k_mesh": [6, 4, 1], "largest_force_eV_per_angstrom": 0.076, "relaxation_settled": true, "thickest_mixed_layer_angstrom": 0.0, "contact_atoms": 80, "contact_atoms_over_3.6_angstrom_from_the_semiconductors": 52, "structure_from_the_learned_potential": {"lattice_angstrom": [[0.0, 5.38, 0.0], [-10.871, -2.69, 0.0], [-0.091, -1.039, 36.317]], "species": ["Be", "Be", "Be", "Be", "Be", "Be", "Be", "Be", "Cu", "Cu", "Cu", "Cu", "Cu", "Cu", "Cu", "Cu", "Cu", "Be", "Be", "Be", "Be", "Be", "Be", "Be", "N", "N", "N", "N", "N", "N", "N", "Al", "Al", "Al", "Al", "Al", "Al", "Al", "N", "N", "N", "N", "N", "N", "N", "Al", "Al", "Al", "Al", "Al", "Al", "Al", "N", "N", "N", "N", "N", "N", "N", "Al", "Al", "Al", "Al", "Al", "Al", "Al", "N", "N", "N", "N", "N", "N", "N", "Al", "Al", "Al", "Al", "Al", "Al", "Al", "N", "N", "N", "N", "N", "N", "N", "Al", "Al", "Al", "Al", "Al", "Al", "Al", "N", "N", "N", "N", "N", "N", "N", "Al", "Al", "Al", "Al", "Al", "Al", "Al", "N", "N", "N", "N", "N", "N", "N", "Al", "Al", "Al", "Al", "Al", "Al", "Al", "N", "N", "N", "N", "N", "N", "N", "Al", "Al", "Al", "Al", "Al", "Al", "Al", "N", "N", "N", "N", "N", "N", "N", "Al", "Al", "Al", "Al", "Al", "Al", "Al", "Cu", "Cu", "Cu", "Cu", "Cu", "Cu", "Cu", "Cu", "Be", "Be", "Be", "Be", "Be", "Be", "Be", "Be", "Cu", "Cu", "Cu", "Cu", "Cu", "Cu", "Cu", "Cu", "Be", "Be", "Be", "Be", "Be", "Be", "Be", "Be", "Cu", "Cu", "Cu", "Cu", "Cu", "Cu", "Cu", "Cu", "Be", "Be", "Be", "Be", "Be", "Be", "Be", "Be", "Cu", "Cu", "Cu", "Cu", "Cu", "Cu", "Cu", "Cu"], "cartesian_positions_angstrom": [[-10.531, 2.758, -14.738], [-4.993, 2.759, -14.737], [-7.762, 2.751, -14.714], [-2.319, 0.063, -14.661], [-2.334, 2.754, -14.661], [-5.011, 0.064, -14.66], [-10.512, 0.064, -14.659], [-7.762, 0.076, -14.559], [-9.218, 1.519, -13.393], [-6.305, 1.519, -13.392], [-6.333, -1.376, -13.39], [-9.193, -1.377, -13.391], [-3.69, 4.079, -13.32], [-0.966, 1.389, -13.32], [-3.661, 1.421, -13.317], [-0.993, 4.111, -13.317], [-7.764, 0.108, -12.034], [-7.766, 2.726, -11.935], [-10.081, 0.08, -11.903], [-5.445, 0.08, -11.902], [-4.833, 2.724, -11.872], [-10.694, 2.723, -11.872], [-1.934, 2.732, -11.839], [-2.726, 0.041, -11.837], [-6.161, 0.004, -10.343], [-9.368, 0.003, -10.344], [-7.764, 2.68, -10.286], [-4.675, 2.687, -10.244], [-10.853, 2.687, -10.244], [-3.06, -0.0, -10.232], [-1.597, 2.689, -10.234], [-7.765, -0.917, -9.704], [-6.218, 1.792, -9.677], [-9.31, 1.791, -9.677], [-4.623, -0.915, -9.652], [-0.036, 1.775, -9.652], [-3.132, 1.783, -9.635], [-1.526, 4.472, -9.636], [-7.765, -0.89, -7.822], [-9.311, 1.788, -7.791], [-6.218, 1.788, -7.791], [-4.658, -0.896, -7.777], [-10.871, -0.896, -7.777], [-1.544, 4.48, -7.757], [-3.114, 1.79, -7.757], [-7.765, 2.692, -7.181], [-9.316, 0.0, -7.174], [-6.214, 0.0, -7.174], [-10.862, 2.687, -7.162], [-4.667, 2.687, -7.162], [-3.103, -0.003, -7.155], [-1.556, 2.687, -7.155], [-9.314, -0.002, -5.286], [-6.215, -0.002, -5.286], [-7.765, 2.693, -5.291], [-3.107, -0.003, -5.272], [-4.664, 2.689, -5.277], [0.005, -0.001, -5.277], [-1.552, 2.687, -5.271], [0.002, 1.792, -4.672], [-7.765, -0.897, -4.673], [-9.315, 1.792, -4.675], [-4.662, -0.898, -4.672], [-6.215, 1.792, -4.675], [-1.551, 4.482, -4.672], [-3.108, 1.792, -4.672], [0.0, 1.793, -2.781], [-7.765, -0.897, -2.781], [-9.318, 1.793, -2.781], [-4.659, -0.897, -2.781], [-6.212, 1.793, -2.781], [-1.553, 4.483, -2.781], [-3.106, 1.793, -2.781], [-9.318, 0.0, -2.193], [-6.212, 0.0, -2.193], [-7.765, 2.69, -2.193], [-3.106, 0.0, -2.193], [-4.659, 2.69, -2.193], [0.0, 0.0, -2.193], [-1.553, 2.69, -2.193], [-9.318, 0.0, -0.294], [-6.212, 0.0, -0.294], [-7.765, 2.69, -0.294], [-3.106, 0.0, -0.294], [-4.659, 2.69, -0.294], [0.0, 0.0, -0.294], [-1.553, 2.69, -0.294], [0.0, 1.793, 0.294], [-7.765, -0.897, 0.294], [-9.318, 1.793, 0.294], [-4.659, -0.897, 0.294], [-6.212, 1.793, 0.294], [-1.553, 4.483, 0.294], [-3.106, 1.793, 0.294], [0.0, 1.793, 2.193], [-7.765, -0.897, 2.193], [-9.318, 1.793, 2.193], [-4.659, -0.897, 2.193], [-6.212, 1.793, 2.193], [-1.553, 4.483, 2.193], [-3.106, 1.793, 2.193], [-9.318, 0.0, 2.781], [-6.212, 0.0, 2.781], [-7.765, 2.69, 2.781], [-3.106, 0.0, 2.781], [-4.659, 2.69, 2.781], [0.0, 0.0, 2.781], [-1.553, 2.69, 2.781], [-9.317, 0.001, 4.687], [-6.213, 0.001, 4.688], [-7.765, 2.69, 4.694], [-3.106, 0.0, 4.69], [-4.658, 2.69, 4.691], [-0.0, 0.001, 4.693], [-1.552, 2.69, 4.688], [0.002, 1.796, 5.26], [-7.765, -0.893, 5.26], [-9.319, 1.792, 5.264], [-4.661, -0.894, 5.261], [-6.21, 1.792, 5.264], [-1.555, 4.482, 5.262], [-3.104, 1.794, 5.261], [-7.765, -0.889, 7.174], [-10.866, -0.892, 7.175], [-4.664, -0.893, 7.176], [-3.099, 1.795, 7.178], [-1.558, 4.483, 7.18], [-6.208, 1.791, 7.184], [-9.318, 1.791, 7.185], [-7.762, 2.699, 7.724], [-0.005, 0.007, 7.727], [-4.651, 2.695, 7.731], [-3.113, 0.002, 7.737], [-1.546, 2.69, 7.742], [-6.216, -0.003, 7.747], [-9.316, -0.004, 7.749], [-7.762, 2.696, 9.644], [-0.011, 0.004, 9.649], [-4.647, 2.691, 9.657], [-3.12, -0.003, 9.67], [-1.541, 2.684, 9.683], [-6.222, -0.007, 9.697], [-9.315, -0.008, 9.702], [-9.323, 1.812, 10.21], [-6.204, 1.808, 10.227], [-1.567, 4.488, 10.251], [-3.094, 1.791, 10.277], [-4.672, -0.908, 10.306], [-10.863, -0.915, 10.327], [-7.77, -0.92, 10.342], [-9.211, 0.385, 12.39], [-6.482, 0.392, 12.411], [-1.068, 3.084, 12.442], [-3.774, 0.394, 12.469], [-3.782, 3.076, 12.488], [-1.053, 0.38, 12.503], [-9.207, 3.056, 12.505], [-6.5, 3.059, 12.509], [-7.851, -0.936, 13.724], [-10.57, -0.942, 13.728], [-7.856, 1.683, 13.733], [-10.557, 1.692, 13.736], [-5.13, -0.952, 13.739], [-2.429, 1.73, 13.749], [-2.405, 4.409, 13.752], [-5.147, 1.706, 13.75], [-9.206, 3.069, 15.077], [-6.505, 3.069, 15.082], [-1.044, 0.378, 15.083], [-3.786, 3.067, 15.088], [-1.058, 3.061, 15.087], [-9.21, 0.368, 15.087], [-3.77, 0.373, 15.09], [-6.493, 0.369, 15.09], [-7.854, -0.967, 16.406], [-10.564, -0.969, 16.402], [-2.416, 1.719, 16.397], [-5.141, 1.717, 16.397], [-7.854, 1.713, 16.399], [-10.563, 1.715, 16.396], [-2.412, 4.407, 16.396], [-5.139, -0.97, 16.402], [-9.212, 0.376, 17.722], [-1.055, 3.064, 17.708], [-3.778, 3.064, 17.705], [-6.495, 3.062, 17.712], [-9.21, 3.062, 17.711], [-1.054, 0.374, 17.702], [-3.776, 0.374, 17.706], [-6.492, 0.376, 17.721], [-7.852, -0.971, 19.01], [-10.574, -0.974, 19.015], [-2.422, 1.717, 19.002], [-5.132, 1.719, 19.026], [-7.852, 1.717, 19.026], [-10.572, 1.719, 19.027], [-2.41, 4.408, 19.002], [-5.129, -0.973, 19.014], [-9.212, 0.357, 20.345], [-1.076, 3.052, 20.335], [-3.759, 3.073, 20.333], [-6.497, 3.081, 20.341], [-9.208, 3.081, 20.341], [-1.075, 0.383, 20.333], [-3.759, 0.362, 20.335], [-6.492, 0.357, 20.345]]}, "structure_relaxed_in_r2scan": {"lattice_angstrom": [[0.0, 5.38, 0.0], [-10.871, -2.69, 0.0], [-0.093, -1.051, 36.408]], "species": ["Be", "Be", "Be", "Be", "Be", "Be", "Be", "Be", "Cu", "Cu", "Cu", "Cu", "Cu", "Cu", "Cu", "Cu", "Cu", "Be", "Be", "Be", "Be", "Be", "Be", "Be", "N", "N", "N", "N", "N", "N", "N", "Al", "Al", "Al", "Al", "Al", "Al", "Al", "N", "N", "N", "N", "N", "N", "N", "Al", "Al", "Al", "Al", "Al", "Al", "Al", "N", "N", "N", "N", "N", "N", "N", "Al", "Al", "Al", "Al", "Al", "Al", "Al", "N", "N", "N", "N", "N", "N", "N", "Al", "Al", "Al", "Al", "Al", "Al", "Al", "N", "N", "N", "N", "N", "N", "N", "Al", "Al", "Al", "Al", "Al", "Al", "Al", "N", "N", "N", "N", "N", "N", "N", "Al", "Al", "Al", "Al", "Al", "Al", "Al", "N", "N", "N", "N", "N", "N", "N", "Al", "Al", "Al", "Al", "Al", "Al", "Al", "N", "N", "N", "N", "N", "N", "N", "Al", "Al", "Al", "Al", "Al", "Al", "Al", "N", "N", "N", "N", "N", "N", "N", "Al", "Al", "Al", "Al", "Al", "Al", "Al", "Cu", "Cu", "Cu", "Cu", "Cu", "Cu", "Cu", "Cu", "Be", "Be", "Be", "Be", "Be", "Be", "Be", "Be", "Cu", "Cu", "Cu", "Cu", "Cu", "Cu", "Cu", "Cu", "Be", "Be", "Be", "Be", "Be", "Be", "Be", "Be", "Cu", "Cu", "Cu", "Cu", "Cu", "Cu", "Cu", "Cu", "Be", "Be", "Be", "Be", "Be", "Be", "Be", "Be", "Cu", "Cu", "Cu", "Cu", "Cu", "Cu", "Cu", "Cu"], "cartesian_positions_angstrom": [[-10.548, 2.759, -14.76], [-4.975, 2.763, -14.761], [-7.762, 2.747, -14.7], [-2.321, 0.062, -14.666], [-2.331, 2.762, -14.667], [-5.018, 0.066, -14.673], [-10.506, 0.07, -14.674], [-7.761, 0.084, -14.556], [-9.246, 1.532, -13.395], [-6.273, 1.532, -13.394], [-6.315, -1.386, -13.396], [-9.213, -1.384, -13.393], [-3.695, 4.081, -13.32], [-0.962, 1.394, -13.324], [-3.655, 1.424, -13.319], [-0.993, 4.115, -13.316], [-7.76, 0.11, -12.16], [-7.762, 2.708, -11.921], [-10.038, 0.083, -11.878], [-5.486, 0.083, -11.879], [-4.815, 2.728, -11.848], [-10.71, 2.727, -11.847], [-1.9, 2.74, -11.81], [-2.76, 0.037, -11.809], [-6.143, 0.004, -10.304], [-9.388, 0.006, -10.301], [-7.765, 2.678, -10.273], [-4.678, 2.688, -10.22], [-10.852, 2.69, -10.219], [-3.052, -0.0, -10.202], [-1.608, 2.69, -10.203], [-7.766, -0.906, -9.725], [-6.218, 1.793, -9.677], [-9.313, 1.794, -9.676], [-4.616, -0.915, -9.644], [-0.044, 1.777, -9.644], [-3.136, 1.784, -9.63], [-1.522, 4.474, -9.63], [-7.765, -0.887, -7.812], [-9.311, 1.792, -7.769], [-6.219, 1.791, -7.77], [-4.654, -0.897, -7.75], [-10.877, -0.897, -7.75], [-1.543, 4.481, -7.733], [-3.116, 1.791, -7.733], [-7.765, 2.697, -7.189], [-9.316, 0.001, -7.183], [-6.214, 0.001, -7.183], [-10.862, 2.687, -7.164], [-4.668, 2.686, -7.164], [-3.101, -0.002, -7.157], [-1.558, 2.688, -7.156], [-9.314, -0.0, -5.279], [-6.216, -0.001, -5.279], [-7.765, 2.696, -5.283], [-3.106, -0.002, -5.26], [-4.664, 2.689, -5.266], [0.005, -0.001, -5.265], [-1.553, 2.687, -5.26], [0.003, 1.793, -4.681], [-7.765, -0.896, -4.681], [-9.314, 1.793, -4.684], [-4.662, -0.897, -4.681], [-6.216, 1.793, -4.684], [-1.551, 4.482, -4.679], [-3.108, 1.793, -4.679], [0.0, 1.793, -2.781], [-7.765, -0.897, -2.781], [-9.318, 1.793, -2.781], [-4.659, -0.897, -2.781], [-6.212, 1.793, -2.781], [-1.553, 4.483, -2.781], [-3.106, 1.793, -2.781], [-9.318, 0.0, -2.193], [-6.212, 0.0, -2.193], [-7.765, 2.69, -2.193], [-3.106, 0.0, -2.193], [-4.659, 2.69, -2.193], [0.0, 0.0, -2.193], [-1.553, 2.69, -2.193], [-9.318, 0.0, -0.294], [-6.212, 0.0, -0.294], [-7.765, 2.69, -0.294], [-3.106, 0.0, -0.294], [-4.659, 2.69, -0.294], [0.0, 0.0, -0.294], [-1.553, 2.69, -0.294], [0.0, 1.793, 0.294], [-7.765, -0.897, 0.294], [-9.318, 1.793, 0.294], [-4.659, -0.897, 0.294], [-6.212, 1.793, 0.294], [-1.553, 4.483, 0.294], [-3.106, 1.793, 0.294], [0.0, 1.793, 2.193], [-7.765, -0.897, 2.193], [-9.318, 1.793, 2.193], [-4.659, -0.897, 2.193], [-6.212, 1.793, 2.193], [-1.553, 4.483, 2.193], [-3.106, 1.793, 2.193], [-9.318, 0.0, 2.781], [-6.212, 0.0, 2.781], [-7.765, 2.69, 2.781], [-3.106, 0.0, 2.781], [-4.659, 2.69, 2.781], [0.0, 0.0, 2.781], [-1.553, 2.69, 2.781], [-9.318, 0.003, 4.679], [-6.212, 0.002, 4.679], [-7.764, 2.692, 4.684], [-3.106, 0.002, 4.681], [-4.658, 2.692, 4.682], [-0.0, 0.002, 4.683], [-1.552, 2.692, 4.68], [0.001, 1.797, 5.268], [-7.765, -0.892, 5.267], [-9.318, 1.794, 5.271], [-4.66, -0.893, 5.269], [-6.21, 1.794, 5.271], [-1.555, 4.485, 5.27], [-3.104, 1.796, 5.27], [-7.766, -0.889, 7.166], [-10.867, -0.89, 7.168], [-4.664, -0.891, 7.169], [-3.1, 1.797, 7.171], [-1.558, 4.486, 7.172], [-6.208, 1.794, 7.174], [-9.319, 1.793, 7.174], [-7.763, 2.698, 7.748], [-0.005, 0.008, 7.751], [-4.651, 2.696, 7.755], [-3.113, 0.005, 7.76], [-1.546, 2.692, 7.764], [-6.216, 0.0, 7.766], [-9.316, -0.001, 7.768], [-7.762, 2.692, 9.641], [-0.007, 0.002, 9.647], [-4.648, 2.69, 9.655], [-3.118, -0.002, 9.664], [-1.541, 2.686, 9.673], [-6.22, -0.009, 9.681], [-9.315, -0.01, 9.684], [-9.32, 1.806, 10.255], [-6.205, 1.803, 10.263], [-1.564, 4.489, 10.282], [-3.092, 1.792, 10.301], [-4.67, -0.907, 10.32], [-10.863, -0.914, 10.333], [-7.768, -0.919, 10.339], [-9.219, 0.388, 12.445], [-6.469, 0.385, 12.454], [-1.082, 3.063, 12.473], [-3.758, 0.37, 12.492], [-3.784, 3.052, 12.505], [-1.059, 0.36, 12.513], [-9.213, 3.046, 12.513], [-6.494, 3.044, 12.512], [-7.848, -0.951, 13.744], [-10.578, -0.956, 13.756], [-7.854, 1.678, 13.777], [-10.565, 1.683, 13.78], [-5.125, -0.97, 13.768], [-2.432, 1.716, 13.786], [-2.404, 4.389, 13.79], [-5.144, 1.696, 13.79], [-9.206, 3.06, 15.088], [-6.51, 3.059, 15.09], [-1.045, 0.366, 15.096], [-3.789, 3.056, 15.097], [-1.058, 3.047, 15.096], [-9.208, 0.354, 15.09], [-3.77, 0.359, 15.101], [-6.493, 0.354, 15.096], [-7.854, -0.974, 16.443], [-10.562, -0.974, 16.44], [-2.421, 1.714, 16.434], [-5.149, 1.709, 16.431], [-7.856, 1.699, 16.437], [-10.557, 1.699, 16.433], [-2.411, 4.39, 16.436], [-5.143, -0.984, 16.44], [-9.212, 0.365, 17.764], [-1.055, 3.052, 17.743], [-3.786, 3.052, 17.741], [-6.501, 3.051, 17.758], [-9.212, 3.051, 17.758], [-1.053, 0.363, 17.74], [-3.776, 0.363, 17.743], [-6.489, 0.366, 17.763], [-7.854, -0.977, 19.079], [-10.573, -0.978, 19.084], [-2.424, 1.716, 19.063], [-5.13, 1.714, 19.091], [-7.854, 1.704, 19.088], [-10.577, 1.703, 19.091], [-2.411, 4.389, 19.062], [-5.134, -0.987, 19.082], [-9.209, 0.351, 20.441], [-1.082, 3.039, 20.433], [-3.757, 3.067, 20.432], [-6.508, 3.066, 20.441], [-9.206, 3.066, 20.44], [-1.082, 0.377, 20.427], [-3.753, 0.348, 20.428], [-6.493, 0.352, 20.439]]}}, {"contact_face": "(110)", "contact_strains_percent": [2.7, 0.6], "area_angstrom2": 41.8, "formula": "Al45Be28Cu25N45", "electron_barrier_eV": 2.85, "hole_barrier_eV": 2.76, "interface_energy_J_per_m2": 1.76, "rough_electron_barrier_at_the_opposite_face_eV": 2.62, "k_mesh": [6, 4, 1], "largest_force_eV_per_angstrom": 0.018, "relaxation_settled": true, "thickest_mixed_layer_angstrom": 0.0, "contact_atoms": 53, "contact_atoms_over_3.6_angstrom_from_the_semiconductors": 37, "structure_from_the_learned_potential": {"lattice_angstrom": [[0.0, 5.38, 0.0], [-7.765, -2.69, 0.0], [-1.096, -0.866, 35.776]], "species": ["Be", "Be", "Be", "Be", "Cu", "Cu", "Cu", "Cu", "Cu", "Be", "Be", "Be", "Be", "N", "N", "N", "N", "N", "Al", "Al", "Al", "Al", "Al", "N", "N", "N", "N", "N", "Al", "Al", "Al", "Al", "Al", "N", "N", "N", "N", "N", "Al", "Al", "Al", "Al", "Al", "N", "N", "N", "N", "N", "Al", "Al", "Al", "Al", "Al", "N", "N", "N", "N", "N", "Al", "Al", "Al", "Al", "Al", "N", "N", "N", "N", "N", "Al", "Al", "Al", "Al", "Al", "N", "N", "N", "N", "N", "Al", "Al", "Al", "Al", "Al", "N", "N", "N", "N", "N", "Al", "Al", "Al", "Al", "Al", "N", "N", "N", "N", "N", "Al", "Al", "Al", "Al", "Al", "Cu", "Cu", "Cu", "Cu", "Be", "Be", "Be", "Be", "Be", "Be", "Be", "Be", "Cu", "Cu", "Cu", "Cu", "Cu", "Be", "Cu", "Be", "Cu", "Be", "Cu", "Be", "Cu", "Be", "Cu", "Be", "Cu", "Be", "Cu", "Be", "Cu", "Be", "Cu", "Be", "Cu", "Be", "Cu", "Be"], "cartesian_positions_angstrom": [[-1.554, 2.427, -13.973], [-5.398, -0.193, -13.8], [-5.476, 2.498, -13.799], [-1.554, -0.197, -13.674], [-3.53, 1.205, -13.62], [-7.343, -1.485, -13.619], [-3.489, 3.826, -13.616], [-7.388, 1.135, -13.613], [-1.564, 3.245, -12.034], [-0.056, 5.246, -11.847], [-3.056, -0.134, -11.847], [-6.527, -0.024, -11.857], [-4.341, 2.668, -11.858], [-6.229, -0.014, -10.301], [-4.642, 2.677, -10.301], [-7.762, 2.685, -10.258], [-3.108, -0.005, -10.258], [-1.553, 2.705, -10.158], [-6.201, 1.785, -9.691], [-4.67, -0.905, -9.69], [-0.022, 1.791, -9.655], [-3.085, 1.791, -9.656], [-1.553, 4.482, -9.614], [-6.207, 1.788, -7.801], [-4.663, -0.902, -7.801], [-7.756, -0.903, -7.769], [-3.114, 1.787, -7.769], [-1.553, 4.498, -7.742], [-6.21, -0.002, -7.172], [-4.661, 2.688, -7.172], [-1.553, 2.688, -7.173], [-7.756, -2.691, -7.159], [-3.116, 0.0, -7.159], [-6.21, 0.001, -5.282], [-3.111, -0.002, -5.272], [-4.662, 2.691, -5.281], [0.006, -0.002, -5.272], [-1.554, 2.686, -5.279], [0.0, 1.793, -4.676], [-4.661, -0.898, -4.672], [-6.21, 1.791, -4.672], [-1.553, 4.481, -4.678], [-3.107, 1.793, -4.676], [0.0, 1.793, -2.781], [-4.659, -0.897, -2.781], [-6.212, 1.793, -2.781], [-1.553, 4.483, -2.781], [-3.106, 1.793, -2.781], [-6.212, 0.0, -2.193], [-3.106, 0.0, -2.193], [-4.659, 2.69, -2.193], [0.0, 0.0, -2.193], [-1.553, 2.69, -2.193], [-6.212, 0.0, -0.294], [-3.106, 0.0, -0.294], [-4.659, 2.69, -0.294], [0.0, 0.0, -0.294], [-1.553, 2.69, -0.294], [0.0, 1.793, 0.294], [-4.659, -0.897, 0.294], [-6.212, 1.793, 0.294], [-1.553, 4.483, 0.294], [-3.106, 1.793, 0.294], [0.0, 1.793, 2.193], [-4.659, -0.897, 2.193], [-6.212, 1.793, 2.193], [-1.553, 4.483, 2.193], [-3.106, 1.793, 2.193], [-6.212, 0.0, 2.781], [-3.106, 0.0, 2.781], [-4.659, 2.69, 2.781], [0.0, 0.0, 2.781], [-1.553, 2.69, 2.781], [-6.212, 0.001, 4.688], [-3.106, 0.0, 4.688], [-4.658, 2.69, 4.689], [0.0, 0.0, 4.688], [-1.552, 2.69, 4.689], [0.0, 1.794, 5.265], [-4.659, -0.896, 5.263], [-6.212, 1.794, 5.265], [-1.553, 4.484, 5.265], [-3.105, 1.794, 5.265], [-4.658, -0.894, 7.176], [-3.103, 1.795, 7.178], [-1.554, 4.484, 7.179], [-6.213, 1.795, 7.178], [-7.762, -0.896, 7.178], [-3.107, 0.002, 7.742], [-6.21, 0.002, 7.742], [-4.658, 2.694, 7.742], [-1.549, 2.69, 7.746], [-0.002, 0.001, 7.747], [-4.658, 2.692, 9.662], [-3.113, 0.002, 9.672], [-6.207, 0.004, 9.672], [-1.543, 2.686, 9.674], [-0.01, 5.377, 9.674], [-6.214, 1.801, 10.258], [-3.104, 1.798, 10.261], [-1.568, 4.477, 10.276], [-7.751, -0.902, 10.284], [-4.66, -0.901, 10.294], [-6.534, 0.285, 12.465], [-2.637, 0.286, 12.487], [-2.652, 2.983, 12.578], [-6.531, 2.976, 12.601], [-4.586, 1.626, 12.718], [-0.727, 4.31, 12.778], [-0.679, 1.628, 12.79], [-4.593, -1.065, 12.825], [-6.538, 1.592, 14.42], [-2.638, 1.606, 14.413], [-2.656, 4.344, 14.43], [-6.518, -1.024, 14.434], [-4.594, 2.956, 14.597], [-0.67, 0.285, 14.6], [-4.582, 0.304, 14.593], [-0.739, 2.973, 14.604], [-6.523, 2.973, 16.378], [-4.592, 1.62, 16.477], [-2.639, 0.296, 16.362], [-0.716, 4.319, 16.458], [-6.537, 0.289, 16.373], [-4.588, -1.052, 16.444], [-2.661, 2.964, 16.369], [-0.7, 1.629, 16.472], [-0.711, 0.274, 18.322], [-6.518, 1.631, 18.258], [-4.59, 0.27, 18.323], [-2.648, 4.315, 18.21], [-0.706, 2.985, 18.321], [-6.546, -1.057, 18.255], [-4.593, 2.988, 18.314], [-2.651, 1.628, 18.268], [-2.652, 0.227, 20.112], [-0.695, 4.328, 20.263], [-6.541, 0.293, 20.141], [-4.608, -1.052, 20.262], [-2.651, 3.012, 20.119], [-0.718, 1.632, 20.203], [-6.525, 2.983, 20.136], [-4.584, 1.633, 20.198]]}, "structure_relaxed_in_r2scan": {"lattice_angstrom": [[0.0, 5.38, 0.0], [-7.765, -2.69, 0.0], [-1.057, -0.846, 35.836]], "species": ["Be", "Be", "Be", "Be", "Cu", "Cu", "Cu", "Cu", "Cu", "Be", "Be", "Be", "Be", "N", "N", "N", "N", "N", "Al", "Al", "Al", "Al", "Al", "N", "N", "N", "N", "N", "Al", "Al", "Al", "Al", "Al", "N", "N", "N", "N", "N", "Al", "Al", "Al", "Al", "Al", "N", "N", "N", "N", "N", "Al", "Al", "Al", "Al", "Al", "N", "N", "N", "N", "N", "Al", "Al", "Al", "Al", "Al", "N", "N", "N", "N", "N", "Al", "Al", "Al", "Al", "Al", "N", "N", "N", "N", "N", "Al", "Al", "Al", "Al", "Al", "N", "N", "N", "N", "N", "Al", "Al", "Al", "Al", "Al", "N", "N", "N", "N", "N", "Al", "Al", "Al", "Al", "Al", "Cu", "Cu", "Cu", "Cu", "Be", "Be", "Be", "Be", "Be", "Be", "Be", "Be", "Cu", "Cu", "Cu", "Cu", "Cu", "Be", "Cu", "Be", "Cu", "Be", "Cu", "Be", "Cu", "Be", "Cu", "Be", "Cu", "Be", "Cu", "Be", "Cu", "Be", "Cu", "Be", "Cu", "Be", "Cu", "Be"], "cartesian_positions_angstrom": [[-1.574, 2.42, -13.992], [-5.392, -0.22, -13.775], [-5.497, 2.492, -13.777], [-1.558, -0.229, -13.65], [-3.534, 1.201, -13.596], [-7.378, -1.481, -13.594], [-3.5, 3.808, -13.591], [-7.376, 1.118, -13.597], [-1.549, 3.185, -12.039], [-0.107, 5.225, -11.831], [-3.011, -0.142, -11.831], [-6.503, -0.016, -11.849], [-4.367, 2.661, -11.851], [-6.23, -0.009, -10.284], [-4.639, 2.68, -10.285], [-7.765, 2.691, -10.245], [-3.105, 0.001, -10.243], [-1.552, 2.709, -10.128], [-6.204, 1.792, -9.691], [-4.666, -0.898, -9.692], [-0.021, 1.794, -9.653], [-3.084, 1.795, -9.652], [-1.553, 4.483, -9.616], [-6.208, 1.791, -7.787], [-4.662, -0.899, -7.787], [-7.753, -0.902, -7.752], [-3.116, 1.788, -7.752], [-1.552, 4.5, -7.728], [-6.208, 0.001, -7.174], [-4.662, 2.69, -7.174], [-1.552, 2.689, -7.18], [-7.755, -2.688, -7.162], [-3.114, 0.001, -7.162], [-6.209, 0.003, -5.275], [-3.111, -0.001, -5.266], [-4.661, 2.693, -5.275], [0.006, -0.001, -5.266], [-1.552, 2.688, -5.274], [0.001, 1.794, -4.682], [-4.661, -0.896, -4.676], [-6.21, 1.794, -4.676], [-1.553, 4.481, -4.683], [-3.106, 1.794, -4.682], [0.0, 1.793, -2.781], [-4.659, -0.897, -2.781], [-6.212, 1.793, -2.781], [-1.553, 4.483, -2.781], [-3.106, 1.793, -2.781], [-6.212, 0.0, -2.193], [-3.106, 0.0, -2.193], [-4.659, 2.69, -2.193], [0.0, 0.0, -2.193], [-1.553, 2.69, -2.193], [-6.212, 0.0, -0.294], [-3.106, 0.0, -0.294], [-4.659, 2.69, -0.294], [0.0, 0.0, -0.294], [-1.553, 2.69, -0.294], [0.0, 1.793, 0.294], [-4.659, -0.897, 0.294], [-6.212, 1.793, 0.294], [-1.553, 4.483, 0.294], [-3.106, 1.793, 0.294], [0.0, 1.793, 2.193], [-4.659, -0.897, 2.193], [-6.212, 1.793, 2.193], [-1.553, 4.483, 2.193], [-3.106, 1.793, 2.193], [-6.212, 0.0, 2.781], [-3.106, 0.0, 2.781], [-4.659, 2.69, 2.781], [0.0, 0.0, 2.781], [-1.553, 2.69, 2.781], [-6.213, 0.001, 4.68], [-3.107, 0.001, 4.68], [-4.66, 2.69, 4.679], [-0.002, 0.0, 4.679], [-1.554, 2.69, 4.679], [-0.002, 1.793, 5.271], [-4.66, -0.897, 5.27], [-6.213, 1.794, 5.271], [-1.554, 4.483, 5.271], [-3.108, 1.794, 5.271], [-4.661, -0.898, 7.169], [-3.109, 1.795, 7.171], [-1.555, 4.483, 7.171], [-6.214, 1.796, 7.17], [-7.767, -0.897, 7.17], [-3.109, 0.001, 7.757], [-6.213, 0.001, 7.754], [-4.661, 2.69, 7.766], [-1.554, 2.69, 7.762], [-0.004, 0.0, 7.763], [-4.661, 2.689, 9.672], [-3.114, -0.0, 9.658], [-6.209, 0.002, 9.654], [-1.548, 2.686, 9.666], [-0.008, 5.378, 9.668], [-6.219, 1.793, 10.285], [-3.102, 1.791, 10.288], [-1.568, 4.479, 10.294], [-7.753, -0.897, 10.292], [-4.663, -0.893, 10.305], [-6.533, 0.269, 12.518], [-2.633, 0.275, 12.545], [-2.656, 2.971, 12.628], [-6.518, 2.973, 12.655], [-4.585, 1.603, 12.72], [-0.719, 4.312, 12.778], [-0.682, 1.628, 12.798], [-4.588, -1.043, 12.833], [-6.542, 1.584, 14.474], [-2.625, 1.599, 14.473], [-2.662, 4.344, 14.487], [-6.509, -1.023, 14.502], [-4.598, 2.949, 14.607], [-0.66, 0.276, 14.619], [-4.573, 0.303, 14.626], [-0.747, 2.974, 14.62], [-6.518, 2.97, 16.427], [-4.587, 1.62, 16.505], [-2.629, 0.292, 16.427], [-0.713, 4.318, 16.488], [-6.534, 0.292, 16.44], [-4.586, -1.054, 16.477], [-2.657, 2.968, 16.42], [-0.688, 1.624, 16.495], [-0.704, 0.277, 18.356], [-6.511, 1.629, 18.338], [-4.577, 0.276, 18.373], [-2.64, 4.312, 18.274], [-0.694, 2.98, 18.358], [-6.533, -1.051, 18.323], [-4.583, 2.984, 18.344], [-2.642, 1.636, 18.349], [-2.64, 0.21, 20.188], [-0.667, 4.326, 20.326], [-6.519, 0.291, 20.227], [-4.6, -1.056, 20.323], [-2.628, 3.036, 20.197], [-0.715, 1.643, 20.253], [-6.517, 2.985, 20.214], [-4.555, 1.641, 20.258]]}}, {"contact_face": "(110)", "contact_strains_percent": [0.6, -4.2], "area_angstrom2": 58.5, "formula": "Al63Be42Cu38N63", "electron_barrier_eV": 2.98, "hole_barrier_eV": 2.63, "interface_energy_J_per_m2": 1.8, "rough_electron_barrier_at_the_opposite_face_eV": 2.17, "k_mesh": [6, 4, 1], "largest_force_eV_per_angstrom": 0.014, "relaxation_settled": true, "thickest_mixed_layer_angstrom": 0.0, "contact_atoms": 80, "contact_atoms_over_3.6_angstrom_from_the_semiconductors": 60, "structure_from_the_learned_potential": {"lattice_angstrom": [[0.0, 5.38, 0.0], [-10.871, -2.69, 0.0], [5.222, -0.975, 35.877]], "species": ["Be", "Be", "Be", "Be", "Be", "Be", "Cu", "Cu", "Cu", "Cu", "Cu", "Cu", "Cu", "Cu", "Be", "Be", "Be", "Be", "Be", "Be", "N", "N", "N", "N", "N", "N", "N", "Al", "Al", "Al", "Al", "Al", "Al", "Al", "N", "N", "N", "N", "N", "N", "N", "Al", "Al", "Al", "Al", "Al", "Al", "Al", "N", "N", "N", "N", "N", "N", "N", "Al", "Al", "Al", "Al", "Al", "Al", "Al", "N", "N", "N", "N", "N", "N", "N", "Al", "Al", "Al", "Al", "Al", "Al", "Al", "N", "N", "N", "N", "N", "N", "N", "Al", "Al", "Al", "Al", "Al", "Al", "Al", "N", "N", "N", "N", "N", "N", "N", "Al", "Al", "Al", "Al", "Al", "Al", "Al", "N", "N", "N", "N", "N", "N", "N", "Al", "Al", "Al", "Al", "Al", "Al", "Al", "N", "N", "N", "N", "N", "N", "N", "Al", "Al", "Al", "Al", "Al", "Al", "Al", "N", "N", "N", "N", "N", "N", "N", "Al", "Al", "Al", "Al", "Al", "Al", "Al", "Cu", "Cu", "Cu", "Cu", "Cu", "Cu", "Be", "Be", "Be", "Be", "Be", "Be", "Be", "Be", "Be", "Be", "Be", "Be", "Cu", "Cu", "Cu", "Cu", "Cu", "Cu", "Cu", "Be", "Cu", "Be", "Cu", "Be", "Cu", "Be", "Cu", "Be", "Cu", "Be", "Cu", "Be", "Cu", "Be", "Cu", "Be", "Cu", "Be", "Cu", "Be", "Cu", "Be", "Cu", "Be", "Cu", "Be", "Cu", "Be", "Cu", "Be", "Cu", "Be", "Cu", "Be"], "cartesian_positions_angstrom": [[-4.663, 2.603, -13.947], [-0.983, 2.65, -13.926], [-8.348, 2.648, -13.922], [-8.284, -0.052, -13.787], [-1.045, -0.056, -13.782], [-4.663, -0.037, -13.695], [-6.537, -1.443, -13.661], [-2.792, 3.935, -13.656], [-6.55, 1.357, -13.631], [-2.774, 1.357, -13.626], [-10.095, 1.303, -13.568], [-10.105, -1.384, -13.567], [-4.668, 3.762, -12.07], [-4.664, 1.44, -11.999], [-1.814, 2.709, -11.904], [-6.396, -0.059, -11.884], [-7.498, 2.713, -11.904], [-2.933, -0.061, -11.881], [-10.756, 2.666, -11.86], [-9.433, -0.024, -11.86], [-1.565, 2.691, -10.31], [-7.752, 2.691, -10.31], [-10.859, 2.684, -10.278], [-9.329, -0.006, -10.278], [-6.233, 0.0, -10.249], [-3.084, 0.0, -10.248], [-4.66, 2.692, -10.249], [-0.019, 1.792, -9.689], [-9.298, 1.792, -9.689], [-7.783, -0.91, -9.663], [-1.535, 4.471, -9.663], [-3.103, 1.806, -9.654], [-6.216, 1.805, -9.653], [-4.659, -0.89, -9.626], [-0.007, 1.792, -7.804], [-9.312, 1.791, -7.803], [-7.772, -0.904, -7.787], [-1.546, 4.476, -7.786], [-3.102, 1.793, -7.775], [-6.217, 1.793, -7.775], [-4.66, -0.893, -7.762], [-10.865, -2.691, -7.176], [-9.324, -0.001, -7.176], [-1.551, 2.687, -7.161], [-3.098, -0.0, -7.162], [-7.768, 2.687, -7.161], [-6.221, -0.0, -7.162], [-4.659, 2.687, -7.162], [-9.321, 0.0, -5.289], [-6.216, -0.002, -5.278], [-7.768, 2.688, -5.279], [-3.103, -0.002, -5.278], [-4.659, 2.687, -5.277], [0.003, 0.0, -5.289], [-1.55, 2.688, -5.28], [0.001, 1.792, -4.673], [-7.768, -0.897, -4.673], [-9.319, 1.791, -4.673], [-4.659, -0.898, -4.674], [-6.213, 1.792, -4.672], [-1.55, 4.482, -4.673], [-3.105, 1.792, -4.672], [0.0, 1.793, -2.781], [-7.765, -0.897, -2.781], [-9.318, 1.793, -2.781], [-4.659, -0.897, -2.781], [-6.212, 1.793, -2.781], [-1.553, 4.483, -2.781], [-3.106, 1.793, -2.781], [-9.318, 0.0, -2.193], [-6.212, 0.0, -2.193], [-7.765, 2.69, -2.193], [-3.106, 0.0, -2.193], [-4.659, 2.69, -2.193], [0.0, 0.0, -2.193], [-1.553, 2.69, -2.193], [-9.318, 0.0, -0.294], [-6.212, 0.0, -0.294], [-7.765, 2.69, -0.294], [-3.106, 0.0, -0.294], [-4.659, 2.69, -0.294], [0.0, 0.0, -0.294], [-1.553, 2.69, -0.294], [0.0, 1.793, 0.294], [-7.765, -0.897, 0.294], [-9.318, 1.793, 0.294], [-4.659, -0.897, 0.294], [-6.212, 1.793, 0.294], [-1.553, 4.483, 0.294], [-3.106, 1.793, 0.294], [0.0, 1.793, 2.193], [-7.765, -0.897, 2.193], [-9.318, 1.793, 2.193], [-4.659, -0.897, 2.193], [-6.212, 1.793, 2.193], [-1.553, 4.483, 2.193], [-3.106, 1.793, 2.193], [-9.318, 0.0, 2.781], [-6.212, 0.0, 2.781], [-7.765, 2.69, 2.781], [-3.106, 0.0, 2.781], [-4.659, 2.69, 2.781], [0.0, 0.0, 2.781], [-1.553, 2.69, 2.781], [-9.318, 0.0, 4.687], [-6.212, 0.001, 4.686], [-7.765, 2.69, 4.687], [-3.106, 0.001, 4.686], [-4.66, 2.69, 4.687], [-0.0, 0.0, 4.686], [-1.553, 2.69, 4.687], [0.001, 1.793, 5.263], [-7.764, -0.896, 5.263], [-9.319, 1.794, 5.263], [-4.659, -0.895, 5.262], [-6.213, 1.794, 5.264], [-1.554, 4.484, 5.262], [-3.107, 1.794, 5.264], [-4.657, -0.894, 7.175], [-1.553, 4.486, 7.175], [-3.106, 1.795, 7.176], [-6.213, 1.794, 7.177], [-9.32, 1.794, 7.177], [-10.867, -0.896, 7.177], [-7.761, -0.896, 7.177], [-0.002, 0.002, 7.744], [-1.551, 2.693, 7.74], [-3.106, 0.002, 7.743], [-6.208, 0.001, 7.744], [-4.66, 2.694, 7.743], [-7.767, 2.69, 7.744], [-9.313, 0.0, 7.743], [-4.664, 2.692, 9.667], [-1.548, 2.692, 9.662], [-6.202, -0.0, 9.674], [-3.107, 0.006, 9.674], [-0.013, 0.0, 9.677], [-7.778, 2.685, 9.671], [-9.305, -0.004, 9.672], [-3.106, 1.807, 10.253], [-6.221, 1.796, 10.268], [-10.864, -0.891, 10.265], [-9.332, 1.788, 10.277], [-7.75, -0.906, 10.28], [-4.652, -0.902, 10.298], [-1.563, 4.474, 10.294], [-3.02, 0.32, 12.452], [-6.741, 0.327, 12.509], [-10.334, -2.365, 12.505], [-10.284, 0.332, 12.553], [-6.642, 3.017, 12.58], [-3.104, 3.011, 12.6], [-4.883, 1.598, 12.765], [-1.242, 1.705, 12.758], [-8.522, 1.711, 12.811], [-8.476, -1.074, 12.815], [-1.269, 4.311, 12.843], [-4.86, -0.968, 12.853], [-3.064, 1.632, 14.436], [-10.304, -1.032, 14.439], [-6.694, 1.654, 14.453], [-10.318, 1.675, 14.457], [-3.063, 4.388, 14.458], [-6.678, -1.006, 14.462], [-4.865, 2.999, 14.614], [-1.236, 0.334, 14.612], [-8.518, 0.321, 14.618], [-1.266, 2.995, 14.637], [-8.478, 3.013, 14.648], [-4.886, 0.335, 14.658], [-3.066, 3.008, 16.434], [-1.253, 1.657, 16.515], [-6.679, 3.015, 16.439], [-4.878, 1.672, 16.523], [-10.303, -2.36, 16.433], [-8.503, 1.659, 16.502], [-3.064, 0.328, 16.43], [-1.252, 4.364, 16.487], [-6.693, 0.321, 16.438], [-4.874, -1.028, 16.508], [-10.32, 0.314, 16.434], [-8.497, -1.016, 16.514], [-4.874, 3.016, 18.382], [-3.056, 1.666, 18.325], [-8.503, 3.002, 18.366], [-6.684, 1.67, 18.304], [-1.25, 0.31, 18.364], [-10.311, 1.662, 18.295], [-4.878, 0.321, 18.379], [-3.068, 4.359, 18.299], [-8.502, 0.331, 18.371], [-6.697, -1.024, 18.329], [-1.25, 3.023, 18.364], [-10.313, -1.021, 18.346], [-6.683, 2.992, 20.202], [-4.869, 1.669, 20.34], [-10.313, -2.408, 20.204], [-8.494, 1.674, 20.336], [-3.07, 0.304, 20.2], [-1.26, 4.363, 20.331], [-6.688, 0.347, 20.2], [-4.885, -1.019, 20.34], [-10.311, 0.354, 20.223], [-8.5, -1.03, 20.265], [-3.065, 3.036, 20.197], [-1.253, 1.661, 20.259]]}, "structure_relaxed_in_r2scan": {"lattice_angstrom": [[0.0, 5.38, 0.0], [-10.871, -2.69, 0.0], [5.188, -0.996, 35.912]], "species": ["Be", "Be", "Be", "Be", "Be", "Be", "Cu", "Cu", "Cu", "Cu", "Cu", "Cu", "Cu", "Cu", "Be", "Be", "Be", "Be", "Be", "Be", "N", "N", "N", "N", "N", "N", "N", "Al", "Al", "Al", "Al", "Al", "Al", "Al", "N", "N", "N", "N", "N", "N", "N", "Al", "Al", "Al", "Al", "Al", "Al", "Al", "N", "N", "N", "N", "N", "N", "N", "Al", "Al", "Al", "Al", "Al", "Al", "Al", "N", "N", "N", "N", "N", "N", "N", "Al", "Al", "Al", "Al", "Al", "Al", "Al", "N", "N", "N", "N", "N", "N", "N", "Al", "Al", "Al", "Al", "Al", "Al", "Al", "N", "N", "N", "N", "N", "N", "N", "Al", "Al", "Al", "Al", "Al", "Al", "Al", "N", "N", "N", "N", "N", "N", "N", "Al", "Al", "Al", "Al", "Al", "Al", "Al", "N", "N", "N", "N", "N", "N", "N", "Al", "Al", "Al", "Al", "Al", "Al", "Al", "N", "N", "N", "N", "N", "N", "N", "Al", "Al", "Al", "Al", "Al", "Al", "Al", "Cu", "Cu", "Cu", "Cu", "Cu", "Cu", "Be", "Be", "Be", "Be", "Be", "Be", "Be", "Be", "Be", "Be", "Be", "Be", "Cu", "Cu", "Cu", "Cu", "Cu", "Cu", "Cu", "Be", "Cu", "Be", "Cu", "Be", "Cu", "Be", "Cu", "Be", "Cu", "Be", "Cu", "Be", "Cu", "Be", "Cu", "Be", "Cu", "Be", "Cu", "Be", "Cu", "Be", "Cu", "Be", "Cu", "Be", "Cu", "Be", "Cu", "Be", "Cu", "Be", "Cu", "Be"], "cartesian_positions_angstrom": [[-4.648, 2.622, -13.996], [-0.972, 2.659, -13.937], [-8.33, 2.638, -13.946], [-8.27, -0.021, -13.796], [-1.036, -0.04, -13.798], [-4.655, -0.03, -13.693], [-6.545, -1.434, -13.629], [-2.778, 3.949, -13.622], [-6.53, 1.374, -13.602], [-2.758, 1.369, -13.602], [-10.094, 1.316, -13.552], [-10.081, -1.38, -13.567], [-4.666, 3.754, -12.078], [-4.651, 1.471, -12.016], [-1.811, 2.712, -11.888], [-6.357, -0.044, -11.847], [-7.503, 2.72, -11.889], [-2.964, -0.05, -11.843], [-10.801, 2.676, -11.857], [-9.385, -0.021, -11.858], [-1.567, 2.692, -10.288], [-7.751, 2.69, -10.29], [-10.864, 2.683, -10.266], [-9.326, -0.008, -10.266], [-6.236, -0.0, -10.21], [-3.083, 0.002, -10.208], [-4.659, 2.691, -10.202], [-0.019, 1.793, -9.694], [-9.299, 1.792, -9.696], [-7.78, -0.91, -9.661], [-1.538, 4.471, -9.66], [-3.104, 1.806, -9.648], [-6.214, 1.804, -9.649], [-4.659, -0.894, -9.626], [-0.005, 1.793, -7.787], [-9.314, 1.793, -7.789], [-7.776, -0.904, -7.764], [-1.544, 4.476, -7.763], [-3.1, 1.795, -7.749], [-6.22, 1.794, -7.75], [-4.66, -0.89, -7.74], [-10.864, -2.689, -7.181], [-9.325, 0.001, -7.181], [-1.549, 2.687, -7.163], [-3.098, 0.0, -7.166], [-7.77, 2.687, -7.164], [-6.222, -0.0, -7.166], [-4.66, 2.688, -7.168], [-9.321, 0.002, -5.28], [-6.216, -0.002, -5.269], [-7.769, 2.689, -5.27], [-3.102, -0.001, -5.269], [-4.66, 2.688, -5.269], [0.003, 0.002, -5.28], [-1.55, 2.689, -5.269], [0.001, 1.793, -4.678], [-7.769, -0.896, -4.679], [-9.32, 1.793, -4.678], [-4.659, -0.897, -4.68], [-6.213, 1.793, -4.678], [-1.55, 4.483, -4.679], [-3.106, 1.793, -4.678], [0.0, 1.793, -2.781], [-7.765, -0.897, -2.781], [-9.318, 1.793, -2.781], [-4.659, -0.897, -2.781], [-6.212, 1.793, -2.781], [-1.553, 4.483, -2.781], [-3.106, 1.793, -2.781], [-9.318, 0.0, -2.193], [-6.212, 0.0, -2.193], [-7.765, 2.69, -2.193], [-3.106, 0.0, -2.193], [-4.659, 2.69, -2.193], [0.0, 0.0, -2.193], [-1.553, 2.69, -2.193], [-9.318, 0.0, -0.294], [-6.212, 0.0, -0.294], [-7.765, 2.69, -0.294], [-3.106, 0.0, -0.294], [-4.659, 2.69, -0.294], [0.0, 0.0, -0.294], [-1.553, 2.69, -0.294], [0.0, 1.793, 0.294], [-7.765, -0.897, 0.294], [-9.318, 1.793, 0.294], [-4.659, -0.897, 0.294], [-6.212, 1.793, 0.294], [-1.553, 4.483, 0.294], [-3.106, 1.793, 0.294], [0.0, 1.793, 2.193], [-7.765, -0.897, 2.193], [-9.318, 1.793, 2.193], [-4.659, -0.897, 2.193], [-6.212, 1.793, 2.193], [-1.553, 4.483, 2.193], [-3.106, 1.793, 2.193], [-9.318, 0.0, 2.781], [-6.212, 0.0, 2.781], [-7.765, 2.69, 2.781], [-3.106, 0.0, 2.781], [-4.659, 2.69, 2.781], [0.0, 0.0, 2.781], [-1.553, 2.69, 2.781], [-9.316, 0.002, 4.678], [-6.21, 0.002, 4.678], [-7.763, 2.692, 4.678], [-3.104, 0.003, 4.678], [-4.657, 2.692, 4.678], [0.002, 0.002, 4.678], [-1.551, 2.692, 4.678], [0.002, 1.796, 5.272], [-7.762, -0.894, 5.272], [-9.316, 1.795, 5.272], [-4.657, -0.894, 5.271], [-6.21, 1.796, 5.273], [-1.551, 4.485, 5.27], [-3.104, 1.796, 5.272], [-4.654, -0.892, 7.168], [-1.55, 4.487, 7.167], [-3.103, 1.799, 7.171], [-6.209, 1.797, 7.171], [-9.316, 1.796, 7.169], [-10.866, -0.893, 7.17], [-7.759, -0.893, 7.17], [0.002, 0.003, 7.761], [-1.547, 2.696, 7.763], [-3.102, 0.004, 7.76], [-6.206, 0.004, 7.764], [-4.657, 2.696, 7.765], [-7.763, 2.693, 7.764], [-9.311, 0.003, 7.763], [-4.658, 2.696, 9.667], [-1.542, 2.695, 9.664], [-6.195, 0.001, 9.664], [-3.101, 0.005, 9.66], [-0.006, -0.0, 9.661], [-7.771, 2.688, 9.664], [-9.301, -0.002, 9.663], [-3.1, 1.804, 10.273], [-6.215, 1.796, 10.287], [-10.856, -0.895, 10.284], [-9.326, 1.789, 10.298], [-7.746, -0.9, 10.298], [-4.645, -0.895, 10.318], [-1.555, 4.484, 10.312], [-3.055, 0.297, 12.462], [-6.726, 0.314, 12.524], [-10.308, -2.376, 12.533], [-10.332, 0.315, 12.593], [-6.656, 3.002, 12.605], [-3.09, 3.0, 12.619], [-4.887, 1.6, 12.773], [-1.254, 1.643, 12.768], [-8.525, 1.668, 12.814], [-8.483, -1.043, 12.821], [-1.274, 4.357, 12.857], [-4.869, -0.983, 12.869], [-3.073, 1.619, 14.484], [-10.308, -1.045, 14.5], [-6.706, 1.637, 14.511], [-10.33, 1.668, 14.514], [-3.07, 4.381, 14.506], [-6.68, -1.013, 14.507], [-4.872, 2.984, 14.614], [-1.243, 0.326, 14.645], [-8.53, 0.313, 14.627], [-1.275, 2.985, 14.616], [-8.482, 3.0, 14.636], [-4.894, 0.329, 14.669], [-3.073, 2.997, 16.453], [-1.261, 1.66, 16.52], [-6.694, 3.005, 16.464], [-4.888, 1.664, 16.531], [-10.315, -2.369, 16.473], [-8.511, 1.653, 16.506], [-3.072, 0.319, 16.472], [-1.261, 4.346, 16.49], [-6.701, 0.31, 16.472], [-4.883, -1.039, 16.503], [-10.326, 0.304, 16.463], [-8.508, -1.03, 16.511], [-4.892, 3.007, 18.399], [-3.07, 1.667, 18.364], [-8.516, 2.993, 18.391], [-6.692, 1.662, 18.338], [-1.268, 0.3, 18.384], [-10.32, 1.651, 18.324], [-4.886, 0.309, 18.391], [-3.082, 4.338, 18.331], [-8.506, 0.322, 18.39], [-6.71, -1.035, 18.37], [-1.266, 3.014, 18.392], [-10.326, -1.028, 18.388], [-6.696, 2.982, 20.24], [-4.884, 1.654, 20.358], [-10.329, -2.43, 20.226], [-8.506, 1.662, 20.379], [-3.087, 0.287, 20.217], [-1.278, 4.355, 20.383], [-6.698, 0.337, 20.229], [-4.903, -1.025, 20.374], [-10.328, 0.359, 20.245], [-8.52, -1.036, 20.307], [-3.087, 3.03, 20.242], [-1.269, 1.653, 20.299]]}}], "notes_on_the_results": {"notes": ["the search could add or remove atoms at the chemical potentials given, as if from a reservoir, and the interface energy includes what that gained; had the two crystals been their only source, with pure elements left over, the same cells would give 1.81 J/m², or less if those elements reacted in turn"]}, "run_times": ["structure search with the learned potential PET-MAD, 8 runs (112 to 206 atoms): 746 to 1,093 s each on 16 vCPUs (AMD EPYC).", "r²SCAN relaxation in our DFT code, 4 runs (143 to 206 atoms): 345 to 1,001 s each on 16 vCPUs (Intel Xeon).", "r²SCAN single point in our DFT code (149 atoms): 824 s on 16 vCPUs (Intel Xeon).", "r²SCAN single point in our DFT code, 3 runs (143 to 206 atoms): 243 to 469 s each on 16 vCPUs (Intel Xeon)."]}